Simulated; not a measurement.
{"formula": "UFe2B6", "space_group": "Immm", "property": "orbital make-up of the electronic states", "method": {"name": "r²SCAN, with Löwdin's projections of the states", "program": "our DFT code", "known_error": "In our tests on 61 crystals, our DFT code and VASP agreed within 0.05 eV on a centre and 1 point on a share nine times in ten, but another choice of orbitals often changes a share by 10 to 60% of itself, and typically moves a centre by 0.1 eV, or by 0.3 for an early metal's d and 0.7 for a metal's p."}, "notes": ["Our DFT code projects the states on free atoms' orbitals, made orthogonal by Löwdin's method, and our own script averages over energy, so counts and shares are approximate.", "A shell's centre is the mean energy of the middle 80% of its filled states, over all its element's atoms, and its marks are the means around their 10% and 90% points. Its count includes its share of the bonds, so a formally empty shell has one too.", "Energies are from the Fermi level, and states are counted down to −12 eV, or −17 for U 6d and B 2p. A shell may have gaps between its marks, so its centre is a mean and needn't be a level. Weight in a distant band can pull a mark far out, and the centre too.", "In reality the 5f states of U are much changed by spin–orbit coupling and by correlation, which are left out, so their figures are only a rough guide.", "Densities of states are of both spins, and are converged to about 5%, except beside narrow peaks and in dips. Those at the Fermi level are averaged over about 0.1 eV, so beside a steep edge they take in its tail.", "The rest of the states lies in shells that aren't named, such as most elements' outer s, or in no orbital, as between the atoms. Most metals' empty p shells aren't projected on, so their neighbours' counts and shares take in part of that weight.", "The d shell of U is wide enough to take in part of the neighbours' states, so its weight in the filled states and at the Fermi level can be too high.", "The remaining notes are on the crystal's structure and ground state.", "A partly filled 5f shell has several states in r²SCAN, and a calculation can end in one that is up to 0.1 eV per atom above the lowest, with another gap and another ranking of the magnetic orders. In our tests, r²SCAN's volumes for metals with moments on uranium ran from 4% too small to 7% too large.", "DFT can miss strong correlation in the 5f bands of uranium, so the real states at the Fermi level may be quite different.", "r²SCAN can give a metal moments that are too large, or that the real one lacks, and can choose the wrong order."], "caution": "The crystal's structure or ground state is in some doubt; see the notes after the results.", "values": {"filled_shells": {"U 6d": {"electrons_per_atom": 2.4, "centre_eV": -4.99, "lower_mark_eV": -11.3, "upper_mark_eV": -1.3}, "U 5f": {"electrons_per_atom": 3.1, "centre_eV": -0.86, "lower_mark_eV": -3.6, "upper_mark_eV": -0.1}, "Fe 3d": {"electrons_per_atom": 6.7, "centre_eV": -3.07, "lower_mark_eV": -6.2, "upper_mark_eV": -0.8}, "B 2p": {"electrons_per_atom": 2.5, "centre_eV": -5.45, "lower_mark_eV": -10.3, "upper_mark_eV": -2.0}}, "states_at_the_fermi_level_per_eV_per_atom": 0.53, "mean_states_per_eV_per_atom_in_ranges_from_the_fermi_level": {"−1.5 to 0 eV": 0.48, "−0.3 to 0 eV": 0.62, "0 to 0.3 eV": 0.44, "0 to 1.5 eV": 0.56}, "shares_at_the_fermi_level_percent": {"U 5f": 44, "Fe 3d": 37, "B 2p": 13, "U 6d": 3, "the rest": 2}, "states_at_the_fermi_level_per_eV_per_atom_of_its_element": {"U 6d": 0.15, "U 5f": 2.1, "Fe 3d": 0.89, "B 2p": 0.1}}, "structure": {"cell": {"a": 3.07, "b": 6.266, "c": 8.272}, "sites": [["U", "2a", 0, 0, 0], ["Fe", "4j", 0.5, 0, 0.3453], ["B", "4h", 0, 0.1442, 0.5], ["B", "8l", 0, 0.2413, 0.3057]], "relaxed_in": "r²SCAN", "starting_structure": "a calculated one from the Materials Project"}, "ground_state": {"method": "r²SCAN", "program": "our DFT code", "energy_above_hull_meV_per_atom": 0, "magnetic_order": "antiferromagnetic", "kind_of_order_is_decided_in_this_method": false}, "notes_on_the_results": {"notes": ["Within 1.5 eV of the Fermi level the density of states, per eV and atom and averaged over about 0.1 eV, is highest (0.80) at the upper end of that range. Within 1.5 eV of the Fermi level it is lowest (0.32) at −0.80 eV.", "The remaining notes are on the crystal's structure and ground state.", "The ground state's moments on uranium are the spins alone, without the orbital moments that spin–orbit coupling brings. The real moments on uranium, and their order, may be quite different, and in many such metals they vanish.", "The magnetic order is undecided, since the lowest states are too close to rank with confidence."]}, "run_times": {"this_property": ["Our DFT code, r²SCAN single point with density of states (18 atoms, 360 k-points, 1,848-point k-mesh for the density of states, spin-polarised): 1.8 min on 16 vCPUs (AMD EPYC)."]}}